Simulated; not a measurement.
{"formula": "Cu2RhBr6", "space_group": "C2/m", "property": "magnetic ground state among collinear orders", "method": {"name": "r²SCAN+U+rVV10 (U = 3 eV on Cu)", "program": "dft", "known_error": "It can choose the wrong order, or give one to a crystal that really has none, and on three antiferromagnets of divalent Cu in our tests, r²SCAN with a U made the strongest coupling 1.3 to 1.9 times the measured one. Its competing phases and elements may have used any of our builds. Put on one zero, their energies agreed within 0.13 meV per atom in nine of ten, but about one magnetic run in fifty ended in another state."}, "notes": ["The moments are spins alone, and a site's is that within a sphere whose radius is about 0.4 of its atom's shortest bond.", "A label such as Br1 counts that element's sites, in the structure's order."], "caution": "Some of these results are doubtful; see the notes after them.", "values": {"magnetic_order": "ferromagnetic", "kind_of_order_is_decided_in_this_method": false, "net_moment_μB_per_formula_unit": 1.0, "magnetisation_T": 0.054, "site_moments_μB": {"Cu": 0.26, "Br1": 0.1, "Br2": 0.08}, "spin_polarisation_at_fermi_level_percent": -100, "whole_band_gap_of_the_insulating_spin_eV": 1.07, "list_of_orders": [{"order": "parallel spins", "energy_meV_per_magnetic_atom": 0}, {"order": "spins opposed in none of the Cu–Cu pairs at 3.44 Å, all at 5.87 Å and all at 7.01 Å", "energy_meV_per_magnetic_atom": 0.7}, {"order": "spins opposed in none of the Cu–Cu pairs at 3.44 Å, none at 5.87 Å and all at 7.01 Å", "energy_meV_per_magnetic_atom": 1.5}, {"order": "spins opposed in half of the Cu–Cu pairs at 3.44 Å, none at 5.87 Å and all at 7.01 Å", "energy_meV_per_magnetic_atom": 1.8}, {"order": "spins opposed in all of the Cu–Cu pairs at 3.44 Å, none at 5.87 Å and none at 7.01 Å", "energy_meV_per_magnetic_atom": 2.4}]}, "structure": {"cell": {"a": 14.04, "b": 3.621, "c": 8.636, "beta": 102.1}, "sites": [["Cu", "4i", 0.3277, 0, 0.6422], ["Rh", "2a", 0, 0, 0], ["Br", "4i", 0.1376, 0, 0.5363], ["Br", "4i", 0.173, 0, 0.1473], ["Br", "4i", 0.4601, 0, 0.1741]], "relaxed_in": "r²SCAN+U+rVV10 (U = 3 eV on Cu)", "starting_structure": "a calculated one from the Alexandria database"}, "ground_state": {"method": "r²SCAN+U+rVV10", "program": "dft", "energy_above_hull_meV_per_atom": 27}, "notes_on_the_results": {"notes": ["By their coarse meshes of k-points, the list's energies can be several meV off.", "The polarisation is averaged over about 0.1 eV, and is negative since it favours the minority spin.", "The magnetic order is undecided, since the lowest states are too close to rank with confidence. One of them has opposed spins and no net moment, and the values are for another.", "This is the lowest state found from 16 collinear starts. The list's distances and energies, per Cu, are from rougher runs with fewer k-points, on the structure relaxed from parallel spins. With the full k-points, and relaxed only where that promised a gain, the best other state lies 1.1 meV per Cu higher. The list leaves out further states, from +1.9 up.", "The electrons with a U may settle in several states, and this is the lowest that a search found in this cell.", "It is a half-metal, with its gap in the majority spin.", "The crystal comes out as a metal with its U, which suits insulators: a U favours moments, and an order of charges or orbitals that would open a gap can be missed."]}}